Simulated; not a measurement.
{"material": "amorphous Si₁O₁.₂₂N₀.₅₂ on monolayer MoS₂", "family": "amorphous insulators on monolayer channels", "design": {"channel": "MoS2", "host": "Si", "guest": null, "share": 0.3, "nitrogen": 0.3}, "what": "one periodic stack of amorphous Si₁O₁.₂₂N₀.₅₂ and monolayer MoS₂, with two interfaces", "formula": "Mo12H8N26O61S24Si48", "method": "A stack is periodic, with one perfect trigonal prismatic sheet of 12 formula units between the two faces of a film of the insulator. The film was melted and quenched alone by the learned potential PET-MAD, with every mass set to 25 u, and four hydrogens on each face, which extra anions balance (two H₂O in an oxide). Restraints kept it within 21 Å, the anions apart, and each hydrogen on an anion near its face. That potential, with D3's dispersion, laid the sheet on the film and set the stack's height. Then r²SCAN+rVV10 relaxed its atoms for up to about eight steps at Γ, and r²SCAN at one other k-point lined up the sheet and the film's middle by the potentials at their atoms. The insulator's edges are medians over 6 cells of the glass alone, which PET-MAD quenched and r²SCAN relaxed. They are from PBE0 with 1/ε∞ of exact exchange, in one snapshot of PET-MAD's zero-point and 300 K vibrations. The sheet is cut from the 2H crystal, as r²SCAN+rVV10 relaxes that. Its edges are the free sheet's in HSE06, each moved as spin–orbit coupling moves r²SCAN's. The code is our DFT code, but for the crystal, the spin–orbit shifts and the glass's ε∞, which are VASP's. VASP is version 6.6.1, in our patched build r9 for the channel, and its unpatched build for the permittivity. Stacks and cells of the glass are tested by their structures, with limits of our own, and those that fail are left out of the means. A stack fails if its film flew apart in the melt, if its film is polarised, if it holds a molecule of N₂, or if it partly crystallised. A cell of the glass fails for either of the last two reasons, and also counts as partly crystallised if neighbouring cations' bond-order vectors q₆ overlap by over 0.5 on average. One with a bond between two anions is also run in r²SCAN on 2×2×2 k-points, and fails unless it has a gap of at least 0.5 eV there. Any that fail several tests are counted under only one. The method's own check against measurements was made without these tests. A film counts as polarised if its ions' formal charges, such as −2 for O, add up to a dipole of over 15 e Å, or if its potential varies by over 1 eV with depth. That potential is r²SCAN's at the atoms, less the bulk glass's, averaged over each of six layers 3 Å deep, and without the part that the two surfaces share in the median of this design's films. In 1 of the 6 cells of the glass that count, the conduction edge passes over a different number of empty levels in the snapshot than at rest, so its shift with the vibrations is partly a change of level.", "check_against_measurements": {"summary": "This method failed its check, against 20 barriers for holes by photoemission on MoS₂ and WS₂ of one or more layers. A change of insulator was 1.31 eV off (root mean square), where 0.5 was allowed and predicting no change gives 1.28. The values were 1.0 eV off, and the worst, one each of TiO₂ and ZnO, 2.5 eV. Three changes of channel on silica were 0.95 eV off, against 0.57. Six conduction edges by internal photoemission were from 0.4 eV too low to 1.4 eV too high. These figures are from before hydrogen was tethered to the anions in the melt. The channel's gap, which the barrier for electrons subtracts, is unchecked, as are the density, the permittivity and the bonds.", "properties": {}}, "caveats": ["A stack has a gap if r²SCAN gives it over 0.3 eV at its one k-point. The others are averaged in, and the mean is unsound if they are the majority.", "By our own rule, a cell is partly crystallised if its cations' strongest Bragg peak is over half a perfect crystal's. Glassy ones have 0.15 to 0.4 of it, and some lie between.", "The hybrid's gaps of these glasses can miss those of real films by about 2 eV either way. Silica's is 9.9 eV against a measured 8.9 (Afanas'ev and Stesmans, 2000).", "The quick quench leaves defects in some films, such as molecules of water, or silicon with under four anions."], "caution": "Some of these results are doubtful; see the notes after them.", "against_photoemission": "This very pair wasn't compared. In the check's SiO₂ on monolayer MoS₂, the insulator's conduction edge over the channel's valence edge is 1.41 eV above one group's measured value. In the check's SiO₂ on multilayer MoS₂, the insulator's conduction edge over the channel's valence edge is 0.97 eV above one group's measured value. Nitrogen moves the valence edge, and this design may miss by another amount.", "this_stack": {"electron_barrier_ev": 3.214, "hole_barrier_ev": 1.276, "r2scan_gap_at_one_k_point_ev": 0.015}, "mean_of_all_stacks": {"electron_barrier_ev": 3.136, "hole_barrier_ev": 1.351, "percent_with_a_gap": 66.667}, "stacks_in_the_mean": "3 of 16", "partly_crystallised": false, "strongest_bragg_peak_of_the_cations": 0.205, "closest_pair_across_without_hydrogen": {"atoms": "S–O", "angstrom": 2.97}, "hydrogens_on_no_anion": 0, "oxygens_with_two_or_more_hydrogens": 0, "silicons_with_under_four_anions": 5, "quench_ps": 13.8, "structure_from_learned_potential": {"lattice_angstrom": [[11.0, 0.0, 0.0], [-5.5, 9.526, 0.0], [0.0, 0.0, 27.609]], "sites_fractional": [["Mo", 0.1559, 0.6718, 0.0584], ["S", 0.8229, 0.3405, 0.0035], ["S", 0.8225, 0.3382, 0.1146], ["Mo", 0.3233, 0.0061, 0.0579], ["S", 0.9878, 0.6721, 0.0031], ["S", 0.9901, 0.6726, 0.1155], ["Mo", 0.1565, 0.1729, 0.0575], ["S", 0.8235, 0.8386, 0.0016], ["S", 0.822, 0.8399, 0.1145], ["Mo", 0.3237, 0.5065, 0.0575], ["S", 0.9902, 0.1738, 0.0013], ["S", 0.9893, 0.1719, 0.1138], ["Mo", 0.4902, 0.8395, 0.0576], ["S", 0.1559, 0.5056, 0.002], ["S", 0.1576, 0.5057, 0.1145], ["Mo", 0.4907, 0.3394, 0.0574], ["S", 0.1556, 0.0047, 0.0019], ["S", 0.1574, 0.0073, 0.1144], ["Mo", 0.6564, 0.6723, 0.0581], ["S", 0.3236, 0.3397, 0.0011], ["S", 0.3254, 0.341, 0.1127], ["Mo", 0.8232, 0.0063, 0.0573], ["S", 0.4912, 0.673, 0.0014], ["S", 0.4898, 0.673, 0.114], ["Mo", 0.6555, 0.1722, 0.0579], ["S", 0.3221, 0.8387, 0.0016], ["S", 0.3242, 0.8401, 0.1143], ["Mo", 0.8225, 0.5064, 0.0592], ["S", 0.4894, 0.1719, 0.0014], ["S", 0.4897, 0.1729, 0.114], ["Mo", 0.9893, 0.8389, 0.0588], ["S", 0.658, 0.5067, 0.0019], ["S", 0.6549, 0.5058, 0.1147], ["Mo", 0.9905, 0.3391, 0.0584], ["S", 0.6565, 0.0065, 0.001], ["S", 0.6568, 0.0072, 0.1136], ["N", 0.1648, 0.2409, 0.2164], ["N", 0.8383, 0.047, 0.8867], ["N", 0.4521, 0.5062, 0.8544], ["O", 0.1422, 0.1519, 0.783], ["O", 0.0943, 0.6462, 0.9106], ["O", 0.9466, 0.9694, 0.2737], ["O", 0.4796, 0.8171, 0.4884], ["Si", 0.1218, 0.9965, 0.5877], ["Si", 0.8637, 0.1062, 0.4085], ["O", 0.1187, 0.2176, 0.3101], ["Si", 0.7729, 0.5588, 0.3459], ["N", 0.308, 0.0888, 0.7221], ["Si", 0.7884, 0.6292, 0.8297], ["Si", 0.4444, 0.3688, 0.4791], ["Si", 0.7404, 0.088, 0.5046], ["Si", 0.9739, 0.5305, 0.8718], ["O", 0.7313, 0.6243, 0.3906], ["O", 0.5868, 0.0601, 0.5199], ["O", 0.1775, 0.0695, 0.3804], ["O", 0.3054, 0.3806, 0.6266], ["Si", 0.767, 0.3813, 0.7077], ["N", 0.3292, 0.6415, 0.888], ["Si", 0.8948, 0.056, 0.5882], ["O", 0.3937, 0.9016, 0.5772], ["O", 0.4863, 0.029, 0.7677], ["O", 0.2899, 0.7023, 0.3301], ["Si", 0.9689, 0.6444, 0.2621], ["O", 0.4131, 0.2476, 0.3376], ["Si", 0.4768, 0.4203, 0.8074], ["N", 0.3408, 0.9709, 0.3324], ["O", 0.7235, 0.3832, 0.5565], ["N", 0.2501, 0.7924, 0.7498], ["Si", 0.4706, 0.1043, 0.7167], ["Si", 0.3969, 0.0236, 0.6124], ["O", 0.8059, 0.0092, 0.5388], ["Si", 0.3383, 0.9129, 0.7948], ["N", 0.8862, 0.1714, 0.619], ["N", 0.2128, 0.9616, 0.7996], ["O", 0.4671, 0.029, 0.6647], ["Si", 0.3102, 0.0882, 0.3516], ["O", 0.901, 0.2072, 0.2766], ["O", 0.4001, 0.7008, 0.2474], ["O", 0.8296, 0.3645, 0.6565], ["N", 0.0215, 0.8343, 0.7067], ["N", 0.8404, 0.0181, 0.3535], ["O", 0.4635, 0.502, 0.3677], ["Si", 0.2748, 0.128, 0.7809], ["Si", 0.1596, 0.1344, 0.4336], ["O", 0.0221, 0.513, 0.4267], ["O", 0.4814, 0.1729, 0.5834], ["Si", 0.2889, 0.3263, 0.5704], ["O", 0.7878, 0.7578, 0.8588], ["Si", 0.3245, 0.5297, 0.7493], ["O", 0.7734, 0.5339, 0.7076], ["O", 0.9638, 0.9643, 0.6046], ["O", 0.1135, 0.9975, 0.4676], ["N", 0.9142, 0.3555, 0.8908], ["N", 0.0943, 0.6066, 0.8259], ["O", 0.0153, 0.1441, 0.4291], ["Si", 0.2598, 0.4914, 0.6466], ["N", 0.9036, 0.6917, 0.313], ["N", 0.1504, 0.4757, 0.7553], ["Si", 0.9243, 0.4091, 0.3854], ["Si", 0.405, 0.8675, 0.3453], ["Si", 0.1736, 0.9055, 0.7348], ["Si", 0.5811, 0.6058, 0.4067], ["Si", 0.4529, 0.6609, 0.8459], ["O", 0.0141, 0.4274, 0.3375], ["Si", 0.2105, 0.3376, 0.2678], ["O", 0.9095, 0.7348, 0.2289], ["N", 0.446, 0.3785, 0.5436], ["Si", 0.0395, 0.5863, 0.4794], ["Si", 0.1742, 0.5205, 0.5546], ["O", 0.1363, 0.6936, 0.2571], ["O", 0.093, 0.878, 0.5483], ["Si", 0.9828, 0.3817, 0.2811], ["Si", 0.9184, 0.6732, 0.728], ["O", 0.4028, 0.6566, 0.7888], ["O", 0.5472, 0.2948, 0.4849], ["O", 0.1961, 0.3867, 0.5438], ["Si", 0.1319, 0.6227, 0.7647], ["O", 0.9706, 0.1859, 0.7287], ["O", 0.1864, 0.1561, 0.5678], ["O", 0.8427, 0.2567, 0.5082], ["N", 0.1574, 0.4607, 0.2633], ["Si", 0.4315, 0.9157, 0.5193], ["O", 0.0077, 0.5903, 0.7275], ["Si", 0.6802, 0.8623, 0.3444], ["Si", 0.7769, 0.9023, 0.8498], ["N", 0.2991, 0.2785, 0.4494], ["Si", 0.9811, 0.1125, 0.7796], ["Si", 0.5627, 0.8097, 0.2643], ["O", 0.6025, 0.2631, 0.7142], ["N", 0.689, 0.7709, 0.2922], ["O", 0.8386, 0.5503, 0.8685], ["Si", 0.9874, 0.3261, 0.7576], ["O", 0.8556, 0.2475, 0.4002], ["O", 0.8917, 0.6926, 0.785], ["N", 0.9729, 0.2435, 0.8125], ["N", 0.725, 0.0164, 0.4482], ["O", 0.6329, 0.8967, 0.2146], ["O", 0.8033, 0.442, 0.3687], ["Si", 0.951, 0.1017, 0.304], ["O", 0.6358, 0.4727, 0.3099], ["Si", 0.2221, 0.7001, 0.8696], ["O", 0.4079, 0.2508, 0.8113], ["O", 0.0925, 0.4101, 0.6592], ["Si", 0.5527, 0.302, 0.5448], ["O", 0.0428, 0.7336, 0.4683], ["O", 0.2696, 0.5942, 0.6025], ["N", 0.5975, 0.8238, 0.8521], ["Si", 0.1438, 0.885, 0.4927], ["Si", 0.8557, 0.7944, 0.2765], ["Si", 0.562, 0.8696, 0.4362], ["O", 0.4524, 0.8908, 0.4025], ["O", 0.3113, 0.9333, 0.4914], ["O", 0.5376, 0.534, 0.4593], ["O", 0.6463, 0.5009, 0.8052], ["Si", 0.8667, 0.4055, 0.5306], ["O", 0.3931, 0.432, 0.7603], ["O", 0.9883, 0.4336, 0.5772], ["Si", 0.4719, 0.4101, 0.3239], ["N", 0.5574, 0.8931, 0.3161], ["O", 0.3565, 0.5744, 0.6924], ["O", 0.3771, 0.4146, 0.2801], ["O", 0.8492, 0.3418, 0.7497], ["O", 0.3448, 0.8533, 0.8486], ["Si", 0.2472, 0.64, 0.2753], ["Si", 0.9023, 0.2068, 0.8668], ["N", 0.1799, 0.6191, 0.5107], ["O", 0.2381, 0.9948, 0.6231], ["N", 0.6089, 0.7725, 0.3995], ["Si", 0.9437, 0.3357, 0.6307], ["O", 0.8598, 0.9585, 0.7962], ["N", 0.8966, 0.4628, 0.2556], ["H", 0.7904, 0.4054, 0.2545], ["H", 0.1545, 0.1445, 0.2165], ["H", 0.7268, 0.9752, 0.2172], ["H", 0.2015, 0.2886, 0.1843], ["H", 0.8644, 0.339, 0.9233], ["H", 0.481, 0.4914, 0.8876], ["H", 0.5668, 0.8934, 0.8615], ["H", 0.2819, 0.5463, 0.9041]]}, "structure_after_r2scan": {"lattice_angstrom": [[11.0, 0.0, 0.0], [-5.5, 9.526, 0.0], [0.0, 0.0, 27.609]], "sites_fractional": [["Mo", 0.1595, 0.7186, 0.0584], ["S", 0.8267, 0.3869, 0.003], ["S", 0.8264, 0.3855, 0.1153], ["Mo", 0.3265, 0.0521, 0.0581], ["S", 0.9924, 0.7196, 0.0024], ["S", 0.9942, 0.7194, 0.1153], ["Mo", 0.1597, 0.2189, 0.0583], ["S", 0.8263, 0.8854, 0.002], ["S", 0.8265, 0.886, 0.1154], ["Mo", 0.3272, 0.5533, 0.0584], ["S", 0.993, 0.219, 0.0019], ["S", 0.9929, 0.2185, 0.115], ["Mo", 0.4934, 0.8857, 0.0583], ["S", 0.16, 0.5514, 0.0025], ["S", 0.1605, 0.5527, 0.1154], ["Mo", 0.4941, 0.3858, 0.0582], ["S", 0.159, 0.0518, 0.0018], ["S", 0.1603, 0.0522, 0.1147], ["Mo", 0.6598, 0.7193, 0.0588], ["S", 0.327, 0.3861, 0.0017], ["S", 0.328, 0.387, 0.1142], ["Mo", 0.8264, 0.0523, 0.0583], ["S", 0.4942, 0.7195, 0.0018], ["S", 0.4928, 0.7194, 0.115], ["Mo", 0.6595, 0.2186, 0.0585], ["S", 0.326, 0.8848, 0.0016], ["S", 0.3266, 0.8856, 0.1148], ["Mo", 0.8268, 0.5535, 0.059], ["S", 0.4935, 0.2189, 0.0017], ["S", 0.4928, 0.2186, 0.1149], ["Mo", 0.9928, 0.8855, 0.0588], ["S", 0.6607, 0.5534, 0.002], ["S", 0.6595, 0.5524, 0.1153], ["Mo", 0.9937, 0.3856, 0.0589], ["S", 0.6602, 0.0526, 0.0017], ["S", 0.6597, 0.0524, 0.1148], ["N", 0.1688, 0.2217, 0.2172], ["N", 0.8377, 0.0401, 0.8869], ["N", 0.4483, 0.4976, 0.8546], ["O", 0.1378, 0.1413, 0.783], ["O", 0.0895, 0.6409, 0.9102], ["O", 0.9463, 0.9554, 0.2732], ["O", 0.4787, 0.8041, 0.4883], ["Si", 0.1244, 0.9856, 0.5886], ["Si", 0.8625, 0.0917, 0.4074], ["O", 0.1171, 0.2043, 0.3104], ["Si", 0.7717, 0.5446, 0.3451], ["N", 0.3075, 0.077, 0.7234], ["Si", 0.7862, 0.6229, 0.8292], ["Si", 0.4486, 0.3597, 0.4802], ["Si", 0.7418, 0.0745, 0.5037], ["Si", 0.9704, 0.5229, 0.8717], ["O", 0.7306, 0.6094, 0.3903], ["O", 0.5894, 0.0493, 0.52], ["O", 0.1852, 0.0616, 0.3817], ["O", 0.3076, 0.3702, 0.6275], ["Si", 0.7668, 0.3722, 0.7072], ["N", 0.3265, 0.6341, 0.8887], ["Si", 0.8911, 0.0425, 0.5886], ["O", 0.3962, 0.8891, 0.5776], ["O", 0.4875, 0.0205, 0.7679], ["O", 0.2878, 0.6861, 0.3294], ["Si", 0.9669, 0.6296, 0.2612], ["O", 0.4133, 0.2331, 0.3349], ["Si", 0.4755, 0.4144, 0.8074], ["N", 0.3382, 0.9546, 0.3313], ["O", 0.7251, 0.3697, 0.5558], ["N", 0.2489, 0.7839, 0.7499], ["Si", 0.4735, 0.0948, 0.7166], ["Si", 0.3979, 0.0105, 0.6126], ["O", 0.8074, 0.9961, 0.5381], ["Si", 0.3403, 0.9034, 0.7948], ["N", 0.877, 0.1556, 0.6191], ["N", 0.2158, 0.9559, 0.7989], ["O", 0.4681, 0.0175, 0.6653], ["Si", 0.3128, 0.0752, 0.3506], ["O", 0.9002, 0.1928, 0.2753], ["O", 0.399, 0.6881, 0.2464], ["O", 0.8316, 0.3567, 0.6564], ["N", 0.0211, 0.8237, 0.7056], ["N", 0.8391, 0.004, 0.3527], ["O", 0.4612, 0.4816, 0.3691], ["Si", 0.2728, 0.123, 0.7814], ["Si", 0.1574, 0.12, 0.4338], ["O", 0.0161, 0.5014, 0.4249], ["O", 0.4819, 0.1597, 0.5835], ["Si", 0.2915, 0.3146, 0.5715], ["O", 0.7864, 0.7512, 0.8583], ["Si", 0.3232, 0.5223, 0.7492], ["O", 0.7718, 0.5244, 0.7073], ["O", 0.9676, 0.9572, 0.6049], ["O", 0.1178, 0.9885, 0.4692], ["N", 0.9111, 0.3486, 0.8911], ["N", 0.092, 0.5981, 0.8258], ["O", 0.0152, 0.1306, 0.4284], ["Si", 0.2588, 0.4796, 0.6466], ["N", 0.9028, 0.6772, 0.3125], ["N", 0.1484, 0.4665, 0.7552], ["Si", 0.9208, 0.3942, 0.3836], ["Si", 0.4028, 0.851, 0.3447], ["Si", 0.173, 0.8934, 0.7342], ["Si", 0.5811, 0.5922, 0.4062], ["Si", 0.4505, 0.6536, 0.8464], ["O", 0.0117, 0.4142, 0.336], ["Si", 0.2093, 0.3227, 0.2675], ["O", 0.9079, 0.7205, 0.2283], ["N", 0.4489, 0.3674, 0.5442], ["Si", 0.038, 0.5735, 0.4777], ["Si", 0.1707, 0.5024, 0.5548], ["O", 0.1346, 0.679, 0.2565], ["O", 0.0947, 0.8661, 0.5493], ["Si", 0.981, 0.3676, 0.2794], ["Si", 0.9156, 0.6621, 0.728], ["O", 0.3993, 0.6483, 0.7893], ["O", 0.5464, 0.2811, 0.4849], ["O", 0.1962, 0.371, 0.5445], ["Si", 0.1304, 0.6131, 0.7647], ["O", 0.9662, 0.1767, 0.7292], ["O", 0.1949, 0.1446, 0.5684], ["O", 0.8455, 0.2434, 0.507], ["N", 0.1561, 0.4457, 0.262], ["Si", 0.4347, 0.905, 0.5196], ["O", 0.0083, 0.5833, 0.7266], ["Si", 0.6786, 0.8481, 0.3434], ["Si", 0.7738, 0.8951, 0.8504], ["N", 0.2962, 0.2651, 0.453], ["Si", 0.9766, 0.1043, 0.7802], ["Si", 0.5617, 0.7965, 0.2634], ["O", 0.602, 0.254, 0.7136], ["N", 0.6885, 0.7584, 0.2911], ["O", 0.8351, 0.5421, 0.8675], ["Si", 0.9851, 0.3178, 0.758], ["O", 0.8569, 0.2344, 0.3998], ["O", 0.8914, 0.6864, 0.7845], ["N", 0.971, 0.2365, 0.813], ["N", 0.724, 0.0021, 0.4473], ["O", 0.6313, 0.8865, 0.214], ["O", 0.7974, 0.4238, 0.3672], ["Si", 0.9497, 0.0879, 0.3031], ["O", 0.6347, 0.4621, 0.3089], ["Si", 0.2183, 0.6908, 0.8701], ["O", 0.4067, 0.2443, 0.8111], ["O", 0.0914, 0.3951, 0.659], ["Si", 0.5542, 0.2885, 0.5449], ["O", 0.0441, 0.7229, 0.4686], ["O", 0.2674, 0.5808, 0.6021], ["N", 0.5945, 0.8169, 0.8529], ["Si", 0.1455, 0.873, 0.4938], ["Si", 0.8549, 0.7804, 0.2759], ["Si", 0.56, 0.8553, 0.4355], ["O", 0.4495, 0.8754, 0.4021], ["O", 0.3125, 0.9213, 0.4924], ["O", 0.5375, 0.5214, 0.4593], ["O", 0.6445, 0.496, 0.8039], ["Si", 0.8681, 0.3906, 0.5298], ["O", 0.3918, 0.4244, 0.7601], ["O", 0.9891, 0.4183, 0.5768], ["Si", 0.4714, 0.3971, 0.3231], ["N", 0.5548, 0.8778, 0.3156], ["O", 0.3546, 0.5662, 0.6923], ["O", 0.376, 0.4044, 0.2804], ["O", 0.8481, 0.3355, 0.7503], ["O", 0.3401, 0.8449, 0.849], ["Si", 0.2457, 0.6252, 0.2742], ["Si", 0.9, 0.1999, 0.8674], ["N", 0.1747, 0.599, 0.51], ["O", 0.2391, 0.9805, 0.6245], ["N", 0.6067, 0.7575, 0.3987], ["Si", 0.9419, 0.321, 0.6309], ["O", 0.8552, 0.9506, 0.7964], ["N", 0.8949, 0.4486, 0.2538], ["H", 0.7892, 0.3894, 0.2503], ["H", 0.1519, 0.1229, 0.2199], ["H", 0.7255, 0.9645, 0.2168], ["H", 0.2148, 0.2661, 0.1854], ["H", 0.858, 0.3327, 0.9229], ["H", 0.472, 0.4795, 0.8883], ["H", 0.5644, 0.8836, 0.8663], ["H", 0.2812, 0.5397, 0.9055]]}, "definitions": "The barrier for holes is the channel's valence edge less the insulator's, and that for electrons is the insulator's conduction edge less the channel's. By our own rule, the glass's valence edge passes over one filled level for every 20 anions, which in oxides usually puts it 0.2 to 0.7 eV under the highest, and with nitrogen can put it further. Its conduction edge passes over up to as many empty levels that are spread over fewer than ten atoms.", "notes_on_the_results": {"caveats": ["The barriers rest on the dipoles of the film's faces, which the potential and the assumed amount of hydrogen set, and the standard errors leave that out. The potential feels no long-range field, and nothing keeps a film unpolarised. So a stack's barriers are for the film's middle, between faces whose own can differ by up to 1 eV in the stacks that count. An insulator that is grown on a sheet may meet it quite differently, and its screening of the sheet's gap isn't included."]}, "run_times": ["r²SCAN and HSE06 on the channel in our DFT code, 2 runs (3 to 12 atoms): 8 to 30 s each on 16 vCPUs (AMD EPYC, Intel Xeon).", "melt, quench and vibrations of the glass with PET-MAD, 6 runs (118 atoms): 2,823 to 2,901 s each on 4 vCPUs (AMD EPYC).", "r²SCAN relaxation of the glass in our DFT code, 6 runs (118 atoms): 81 to 374 s each on 16 vCPUs (AMD EPYC, Intel Xeon).", "levels of the glass in our DFT code, once with HSE06 and twice with dielectric-dependent PBE0, 6 runs (118 atoms): 159 to 203 s each on 16 vCPUs (AMD EPYC).", "melt and quench of the film with PET-MAD, 16 runs (143 atoms): 2,606 to 3,207 s each on 4 vCPUs (AMD EPYC).", "relaxation of the sheet on the film with PET-MAD and D3, 16 runs (179 atoms): 239 to 822 s each on 4 vCPUs (AMD EPYC, Intel Xeon).", "r²SCAN+rVV10 relaxation of the stack in our DFT code, 16 runs (179 atoms): 53 to 170 s each on 16 vCPUs (AMD EPYC, Intel Xeon)."]}